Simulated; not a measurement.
{"formula": "Gd3Ni6Al2", "space_group": "Im-3m", "property": "Mössbauer parameters", "of": {"nucleus": "155Gd"}, "method": {"name": "r²SCAN", "program": "dft", "known_error": "In our tests its isomer shifts missed 17 measured ones by 0.02 mm/s on average, of a range of 0.7."}, "notes": ["The parameters are for atoms at rest. Velocities are for the γ ray of 86.5 keV. The coupling is eQVzz, for the ground level's tabulated quadrupole moment Q of +1270 mb (Stone, IAEA, INDC(NDS)-0833, 2021).", "The isomer shift is against a source in SmPd₃, from the density at the nucleus by a straight line that is fitted to the measured shifts of 17 sites. Thirteen of those sites are in closely related silicides, and none is in an oxide. In our tests on three metals, Vzz was 0.4 to 1.6 times the measured one.", "Spin–orbit coupling is left out, which can move the gradients at and beside Gd. In our tests it moved some heavy elements' by next to nothing, and Bi's in Bi₂Se₃ by over half.", "The gradients are those of the magnetic state, whose order, uneven filling of the orbitals or slight distortion can give a site a gradient or an asymmetry that the structure's symmetry forbids.", "The remaining notes are on the crystal's structure and ground state.", "r²SCAN can choose the wrong magnetic order in a metal."], "values": {"sites": {"Gd": {"isomer_shift_mm_per_s": 0.11, "quadrupole_coupling_mm_per_s": 7.12, "Vzz_1e21_V_per_m2": 16.2, "asymmetry": 0, "Vzz_axis": "along ⟨100⟩"}}}, "structure": {"cell": {"a": 8.914}, "sites": [["Gd", "12e", 0.2938, 0, 0], ["Ni", "24h", 0, 0.3329, 0.3329], ["Al", "8c", 0.25, 0.25, 0.25]], "relaxed_in": "r²SCAN", "starting_structure": "a measured one from the Crystallography Open Database"}, "ground_state": {"method": "r²SCAN", "program": "dft", "energy_above_hull_meV_per_atom": 0, "magnetic_order": "ferromagnetic"}, "notes_on_the_results": {"notes": ["No hyperfine field is given, since in our tests at Eu and Gd its contact part was 3 to 8 times the whole measured field."]}, "run_times": {"this_property": ["r²SCAN single point with electric field gradients, 2 runs (22 atoms, spin-polarised): 60 s (7×7×7 k-mesh) and 87 s (500 k-points) on 16 vCPUs (Intel Xeon)."]}}